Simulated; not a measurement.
{"formula": "GdBiO3", "space_group": "Cm", "property": "altermagnetism and spin splitting", "method": {"name": "r²SCAN", "program": "dft", "known_error": "Its classing of a given order agreed with a second analysis for all 137 antiferromagnets in our tests, so it is as sure as the calculated order and structure."}, "notes": ["The values leave out spin–orbit coupling.", "The remaining notes are on the crystal's structure and ground state.", "With spin–orbit coupling a gap in r²SCAN is usually too narrow, so it needn't be nearer the real one than the gap without.", "r²SCAN can choose the wrong magnetic order, or give one to a crystal that really has none."], "caution": "Some of these results are doubtful; see the notes after them.", "structure": {"cell": {"a": 8.934, "b": 8.693, "c": 4.452, "beta": 89.47}, "sites": [["Gd", "4b", 0, 0.2441, 0], ["Bi", "2a", 0.1872, 0, 0.5162], ["Bi", "2a", 0.7133, 0, 0.64], ["O", "2a", 0.1074, 0, 0.9812], ["O", "2a", 0.4974, 0, 0.8558], ["O", "4b", 0.0345, 0.1859, 0.4924], ["O", "4b", 0.2593, 0.3202, 0.9396]], "relaxed_in": "r²SCAN", "starting_structure": "a calculated one from the Alexandria database"}, "values": {"is_altermagnet": false, "largest_spin_moment_within_a_sphere_μB": 6.84, "best_other_order_less_best_altermagnet_meV_per_magnetic_atom": -0.3}, "ground_state": {"method": "r²SCAN", "program": "dft", "energy_above_hull_meV_per_atom": 72, "magnetic_order": "antiferromagnetic"}, "notes_on_the_results": {"notes": ["In the calculated order, spins are opposed in all of the Gd–Gd pairs at 4.24 Å and in all at 4.45 Å. The real crystal's pattern can be another.", "It isn't an altermagnet, since a translation takes one spin's atoms to the other's, which makes the two spins' bands the same at every k-point. Of the orders that were searched, the best altermagnet lies within 0.5 meV per Gd of it, which is too close to rank. That compares the best order of each sort on the structure and k-points of the search's rougher runs, and so leaves out what each gains by relaxing.", "The remaining notes are on the crystal's structure and ground state.", "Without spin–orbit coupling, a wide gap in r²SCAN of an oxide of Bi is typically within about 10% of the measured edge of absorption."]}}